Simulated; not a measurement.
{"series": "NiAl(110) | about 7.5 C atoms per nm² | another conductor", "what_changes": "that conductor, and with it the match of the lattices", "about": "These values are gathered from the members' own records, and the series may have further members that aren't given here. A pair of members is compared in the methods that have both. The methods disagree on it if two put it in opposite orders, each by more than any stated margin, and it's otherwise too close to tell if one is within that margin. Signs are counted likewise. A percentage is null where the mean size is within the margin. Agreement between methods doesn't show that they're right.", "quantities": [{"quantity": "the specific resistance at 300 K, in fΩ m²", "methods_and_checks": ["Landauer transmission at zero bias between perfect leads, by plane-wave DFT, with every method on one structure. The value is 1/G − (1/G₁ + 1/G₂)/2, where G₁ and G₂ are the ballistic conductances of the two leads alone. A join with foreign atoms is in the lowest form that was found with the conductors' faces free to rearrange, and not as a process would leave it. Leads of one conductor are aligned or twinned, so their clean join has no ordinary grain boundary and little or no resistance, whereas two conductors' has its own. Its values can differ twofold between nearly tied forms, or between repeats. This method missed its lab check. On sharp joins of 27 pairs of elemental metals, the main method differed from the resistances measured in cold, mostly sputtered multilayers by a factor of 1.8 on average, with 16 too high, and several off by over threefold. A magnet counted by a quarter of the sum of its two spins' resistances. Without the 4 pairs that mix most in those samples the mean factor was 1.6. Where two pairs' measurements differ by over 75%, it ordered them rightly 83% of the time. Through a layer of h-BN it was many orders of magnitude under the one measurement, whose transferred sheet may not have been in clean contact. We found no usable measurement for a conducting liner, a residue or a compound's join."], "members": [{"member": "Mo(110)", "note": "It has 7.5 per nm². 9:6 cells of Mo:NiAl, with their closest rows 16° apart and strains of up to 2.5%. From the bottom up, the repeat's layers of atoms around the C are 9 Mo / 9 Mo / 4 C / 9 Mo / 1 C / 6 Al + 6 Ni / 6 Al + 6 Ni, with 2.2, 1.2, 1.2, 1.0, 1.3 and 2.1 Å between their mean heights. The plane there that the fewest bonds between the leads' atoms cross has 69% as many as in the lower crystal, counting a bond as fading from 2.79 to 3.12 Å. Other forms, in r²SCAN: 1.38 (0.02 J/m² higher) and 1.36 (0.05 J/m² higher).", "r²SCAN": 1.4, "PBEsol": 1.34, "LAK": 1.48}, {"member": "NiAl(110)", "note": "It has 6.9 per nm². From the bottom up, the repeat's layers of atoms around the C are 5 Al + 5 Ni / 5 Al + 5 Ni / 1 C / 4 Al + 4 Ni + 2 C / 1 C / 5 Al + 5 Ni / 5 Al + 5 Ni, with 2.0, 1.4, 0.7, 0.7, 1.3 and 2.0 Å between their mean heights. Those foreign atoms have 3 bonds to each other. The plane there that the fewest bonds between the leads' atoms cross has 81% as many as in the lower crystal, counting a bond as fading from 2.55 to 2.85 Å. Other forms, in r²SCAN: 0.706 (0.08 J/m² higher) and 0.731 (0.10 J/m² higher).", "r²SCAN": 0.729, "PBEsol": 0.713, "LAK": 0.743}, {"member": "Ru(0001)", "note": "It has 7.3 per nm². 13:7 cells of Ru:NiAl, with their closest rows 0° apart and strains of up to 1.1%. From the bottom up, the repeat's layers of atoms around the C are 13 Ru / 13 Ru / 5 C / 13 Ru / 1 C / 7 Al + 7 Ni / 7 Al + 7 Ni, with 2.2, 1.3, 1.2, 1.3, 0.9 and 2.0 Å between their mean heights. The plane there that the fewest bonds between the leads' atoms cross has 49% as many as in the lower crystal, counting a bond as fading from 2.72 to 3.03 Å. Other forms, in r²SCAN: 0.941 (0.00 J/m² higher) and 0.894 (0.00 J/m² higher).", "r²SCAN": 0.947, "PBEsol": 0.938, "LAK": 0.961}], "agreement": {"margin": 0.02, "all methods": {"on_each_member's_sign": {"agree": 3, "disagree": 0}, "on_each_pair's_order": {"agree": 3, "disagree": 0}}, "PBEsol against r²SCAN": {"on_each_member's_sign": {"agree": 3, "disagree": 0}, "on_each_pair's_order": {"agree": 3, "disagree": 0}, "mean_difference": -0.0283, "mean_absolute_difference_as_percent_of_the_mean_size": 2.8, "mean_absolute_difference_in_changes_between_members_as_percent_of_their_mean_size": 7.6}, "LAK against r²SCAN": {"on_each_member's_sign": {"agree": 3, "disagree": 0}, "on_each_pair's_order": {"agree": 3, "disagree": 0}, "mean_difference": 0.036, "mean_absolute_difference_as_percent_of_the_mean_size": 3.5, "mean_absolute_difference_in_changes_between_members_as_percent_of_their_mean_size": 9.8}}}, {"quantity": "the least work of separation that was found, with the foreign atoms free to take either face, in J/m²", "methods_and_checks": ["Plane-wave DFT, at 0 K, with the other methods as single points. A join with foreign atoms is in the lowest form that was found with the conductors' faces free to rearrange, and not as a process would leave it. Leads of one conductor are aligned or twinned, so their clean join has no ordinary grain boundary and little or no resistance, whereas two conductors' has its own. Its values can differ twofold between nearly tied forms, or between repeats. The work of separation is the least that was found for a cut at the join, with the foreign atoms free to take any place on either face, so a fast crack may need more. The leads' atoms only relax after each such move, though that can rebuild a face. None comes from or goes to the bulk on parting, so the faces keep any vacancies of the join. Works of adhesion missed our lab check, on 12 similar pairs, nearly all with Cu. Clean cells at 0 K differed from the measurements, most of which were made hot, by 99% of their size on average (10 too high)."], "members": [{"member": "Mo(110)", "note": "It has 7.5 per nm². 9:6 cells of Mo:NiAl, with their closest rows 16° apart and strains of up to 2.5%. From the bottom up, the repeat's layers of atoms around the C are 9 Mo / 9 Mo / 4 C / 9 Mo / 1 C / 6 Al + 6 Ni / 6 Al + 6 Ni, with 2.2, 1.2, 1.2, 1.0, 1.3 and 2.1 Å between their mean heights. The plane there that the fewest bonds between the leads' atoms cross has 69% as many as in the lower crystal, counting a bond as fading from 2.79 to 3.12 Å.", "r²SCAN": 3.29, "PBEsol": 3.36, "RPBE": 2.65}, {"member": "NiAl(110)", "note": "It has 6.9 per nm². From the bottom up, the repeat's layers of atoms around the C are 5 Al + 5 Ni / 5 Al + 5 Ni / 1 C / 4 Al + 4 Ni + 2 C / 1 C / 5 Al + 5 Ni / 5 Al + 5 Ni, with 2.0, 1.4, 0.7, 0.7, 1.3 and 2.0 Å between their mean heights. Those foreign atoms have 3 bonds to each other. The plane there that the fewest bonds between the leads' atoms cross has 81% as many as in the lower crystal, counting a bond as fading from 2.55 to 2.85 Å.", "r²SCAN": 2.63, "PBEsol": 2.84, "RPBE": 2.11}, {"member": "Ru(0001)", "note": "It has 7.3 per nm². 13:7 cells of Ru:NiAl, with their closest rows 0° apart and strains of up to 1.1%. From the bottom up, the repeat's layers of atoms around the C are 13 Ru / 13 Ru / 5 C / 13 Ru / 1 C / 7 Al + 7 Ni / 7 Al + 7 Ni, with 2.2, 1.3, 1.2, 1.3, 0.9 and 2.0 Å between their mean heights. The plane there that the fewest bonds between the leads' atoms cross has 49% as many as in the lower crystal, counting a bond as fading from 2.72 to 3.03 Å. On parting, 13 Ru of the leads moved by over 1 Å (up to 1.7), and the work includes whatever that rebuilding gains.", "r²SCAN": 3.49, "PBEsol": 3.83, "RPBE": 2.86}], "agreement": {"margin": 0.05, "all methods": {"on_each_member's_sign": {"agree": 3, "disagree": 0}, "on_each_pair's_order": {"agree": 3, "disagree": 0}}, "PBEsol against r²SCAN": {"on_each_member's_sign": {"agree": 3, "disagree": 0}, "on_each_pair's_order": {"agree": 3, "disagree": 0}, "mean_difference": 0.207, "mean_absolute_difference_as_percent_of_the_mean_size": 6.6, "mean_absolute_difference_in_changes_between_members_as_percent_of_their_mean_size": 31.4}, "RPBE against r²SCAN": {"on_each_member's_sign": {"agree": 3, "disagree": 0}, "on_each_pair's_order": {"agree": 3, "disagree": 0}, "mean_difference": -0.597, "mean_absolute_difference_as_percent_of_the_mean_size": 19.0, "mean_absolute_difference_in_changes_between_members_as_percent_of_their_mean_size": 14.0}}}]}